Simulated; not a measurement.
{"formula": "Bi3NbO7", "space_group": "C222_1", "property": "spin–orbit splittings at the band edges", "method": {"name": "r²SCAN with spin–orbit coupling", "program": "dft", "known_error": "In our tests on 11 semiconductors with no atom heavier than tellurium, r²SCAN's split-off energies were typically 5% under the measured ones (in Carrier and Wei, arXiv:cond-mat/0403409), while its gaps are usually too narrow, and its spin splittings have had only one test against measurement (Sakano et al., arXiv:1205.3005)."}, "notes": ["The bands, and so the gap, were made self-consistent with spin–orbit coupling, with no atom moved.", "Coordinates of k are in the reciprocal axes of the conventional cell.", "The remaining notes are on the crystal's structure and ground state.", "With spin–orbit coupling a gap in r²SCAN is usually too narrow, so it needn't be nearer the real one than the gap without."], "caution": "The crystal's structure or ground state is in some doubt; see the notes after the results.", "values": {"r²SCAN_gap_without_the_coupling_eV": 2.34, "r²SCAN_gap_with_the_coupling_eV": 2.19, "valence_top_at": "zone-boundary point k = (0.5, 0.5, 0)", "conduction_bottom_at": "near k = (0, 1, 0.02)", "valence_spin_splitting_meV": 0, "valence_spin_splitting_coefficient_α_eV_Å": "under 0.05", "conduction_spin_splitting_meV": 11, "conduction_spin_splitting_coefficient_α_eV_Å": 0.32}, "structure": {"cell": {"a": 7.881, "b": 10.914, "c": 7.612}, "sites": [["Bi", "4a", 0.049, 0, 0], ["Bi", "8c", 0.2381, 0.2564, 0.7586], ["Nb", "4a", 0.5067, 0, 0], ["O", "4b", 0, 0.1354, 0.25], ["O", "4b", 0, 0.5543, 0.25], ["O", "4b", 0, 0.8622, 0.25], ["O", "8c", 0.1601, 0.3701, 0.0537], ["O", "8c", 0.2039, 0.3849, 0.4616]], "relaxed_in": "r²SCAN", "starting_structure": "a calculated one from the Alexandria database"}, "ground_state": {"method": "r²SCAN", "program": "dft", "energy_above_hull_meV_per_atom": 17, "magnetic_order": "none"}, "notes_on_the_results": {"notes": ["Without the coupling, neither edge is a threefold level that lies clear of the other bands, so no split-off energy is given.", "Spins at the valence edge: the band's two branches lie within 1 meV of each other. Near the zone-boundary point k = (0.5, 0.5, 0) they have no splitting that is linear in k, or one with a coefficient under 0.05 eV Å.", "Spins at the conduction edge: the band's two branches lie 11 meV apart. The edge lies 0.017 Å⁻¹ from the zone-boundary point k = (0, 1, 0), where time reversal makes them meet, and 3.2 meV lower than the band there. Near that point they part by 2αk, with a linear coefficient α of 0.32 eV Å along [0 0 1], 0.09 along [1 0 0], and next to nothing at right angles to both. The spins keep mostly to one axis, along [0 0 1]. Their component along it makes up 92% of their squared length, with each direction of k weighted by its splitting squared. By the same measure, Rashba's pattern makes up 0%.", "The remaining notes are on the crystal's structure and ground state.", "The crystal lies 17 meV per atom above another structure of this formula, one built by analogy with a form of Sm₃NbO₇, in space group P-1.", "Without spin–orbit coupling, a wide gap in r²SCAN of an oxide of Bi is typically within about 10% of the measured edge of absorption."]}, "run_times": {"this_property": ["r²SCAN+SOC single point with band energies (22 atoms, 36 k-points, with a search for the band edges over many further k-points): 70 s on 16 vCPUs (AMD EPYC)."]}}